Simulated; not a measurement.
{"formula": "NiCO3", "space_group": "R-3c", "property": "a structure, formation energy and energy above competing phases from up to four learned potentials", "method": {"name": "a look by learned potentials, starting from the crystal as relaxed in r²SCAN+U (U = 2.4 eV on Ni)", "program": "UPET 0.3.1; MACE 0.3.16; ASE 3.30", "run_in": "the learned potential PET-OMATPES", "as_run": ["Learned potentials relaxed the crystal again, with its symmetry kept, so the structure and all values here come from their relaxations and not from DFT's. They give no moments and no gap. This is PET-OMATPES's structure."], "in_general": "Up to four learned potentials, and not DFT, relax the crystal, its elements and its likeliest competing phases: PET-MAD 1.6 and PET-OMATPES, which learned r²SCAN, and PET-OMat and MACE-MPA-0, which learned PBE. The first that suits it gives the values. None has dispersion or tells magnetic orders apart. For nine in ten dense, nonmagnetic crystals, volume was within 1% of r²SCAN's, and energy above competing phases within 25 meV per atom. ASE relaxes each structure, and our own scripts compare their energies. A gas is taken as a solid, with a fixed correction to r²SCAN's gas in the potentials that learned that functional."}, "notes": ["potential | learned from | space group | volume (Å³ per atom) | formation energy (eV per atom) | height above the lowest mixture (meV per atom)", "PET-OMATPES learned plain r²SCAN, with no Hubbard U and no fitted references, so its energies aren't on the scale of a ground state in r²SCAN+U.", "Fixed settings of the potentials' relaxations of a crystal and its competing phases, unless a run says otherwise: BFGS moves the atoms and the cell together, in steps of up to 0.15 Å, until the forces are under 0.003 eV/Å or ten energies in a row lie within 0.04 meV per atom. It stops after 300 steps, or fewer in a cell of over 20 atoms, and has then settled only if its energy moved by under 2 meV per atom in the last fifth of those steps."], "values": {"volume_in_a_learned_potential_at_its_own_relaxed_structure_in_Å³_per_atom": 8.88, "formation_energy_in_a_learned_potential_at_its_own_relaxed_structures_in_eV_per_atom": -1.361, "energy_above_competing_phases_in_a_learned_potential_at_its_own_relaxed_structures_in_meV_per_atom": -163}, "structure": {"cell": {"a": 4.608, "c": 14.694}, "sites": [["Ni", "6b", 0, 0, 0], ["C", "6a", 0, 0, 0.25], ["O", "18e", 0.2787, 0, 0.25]], "relaxed_in": "r²SCAN+U (U = 2.4 eV on Ni)", "starting_structure": "a measured one from the Crystallography Open Database"}, "notes_on_the_results": {"notes": ["Learned potentials relaxed the crystal again, with its symmetry kept, so the structure and all values here come from their relaxations and not from DFT's. They give no moments and no gap. This is PET-OMATPES's structure.", "Relaxed NiCO₃: space group R-3c, 10 atoms in the primitive cell, 8.88 Å³ per atom, 4.44 g/cm³", "{\"group\": \"R-3c\", \"cell\": {\"a\": 4.591, \"c\": 14.593}, \"sites\": [[\"Ni\", \"6b\", 0, 0, 0], [\"C\", \"6a\", 0, 0, 0.25], [\"O\", \"18e\", 0.2808, 0, 0.25]]}", "Neighbours: Ni has 6 O at 2.06 Å [NiO₆ octahedron]. C has 3 O at 1.29 Å. O has 1 C at 1.29 Å and 2 Ni at 2.06 Å. The shortest Ni–Ni distance is 3.60 Å.", "PET-OMATPES | r²SCAN | R-3c | 8.88 | −1.361 | −163", "PET-OMat | PBE | R-3c | 9.34 | not given | not given", "MACE-MPA-0 | PBE | R-3c | 9.18 | not given | not given", "Each potential's energies are on its own scale. It relaxed the elements too, and the listed phases that were likeliest to compete: 5 compounds of other formulas. In PET-OMATPES the energy above these competing phases is −163 meV per atom, which is the height above the mixture.", "PET-MAD is left out, since it learned from calculations without spin. PET-OMat and MACE-MPA-0 learned the oxides and fluorides of Ni with a Hubbard U and the metal without, so those energies can't be compared. Given the above, the following numbers count as no result, and can be far off. PET-MAD gave a volume of 8.76 Å³ per atom, a formation energy of −1.125 eV per atom and a height of −29 meV per atom above the lowest mixture. PET-OMat gave a formation energy of −0.732 eV per atom and a height of 51 meV per atom above the lowest mixture. MACE-MPA-0 gave a formation energy of −0.638 eV per atom and a height of 109 meV per atom above the lowest mixture.", "In PET-OMATPES and PET-MAD, the lowest mixture is 60% CO₂ (from Alexandria, space group Pa-3) and 40% NiO (from the Materials Project, space group Fm-3m), by atoms. In PET-OMat, it is 60% CO₂ (from Alexandria, space group Pa-3), 20% elemental Ni (space group Fm-3m) and 20% elemental O (based on a solid in space group C2/m), by atoms. In MACE-MPA-0, it is 60% CO₂ (from Alexandria, space group Pa-3), 20% elemental Ni (space group Fm-3m) and 20% elemental O (based on a solid in space group Cmmm, relaxed from C2/m), by atoms.", "Relaxing the crystal took 12 steps in PET-OMATPES (from PET-OMat's result), 12 steps in PET-OMat and 13 steps in MACE-MPA-0."]}, "run_times": {"this_calculation": ["The learned potentials MACE-MPA-0, PET-MAD, PET-OMat and PET-OMATPES, relaxation in each, 11 runs: from 23 s (6 atoms) to 48 s (8 atoms) on 4 vCPUs (AMD EPYC), summing to 5.2 min."]}}